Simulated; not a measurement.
{"material": "amorphous Si₉₅Mg₅ oxynitride with 13% N", "nominal_atomic_percent": {"Mg": 1.77, "N": 8.41, "O": 56.27, "Si": 33.56}, "how_its_cells_were_made": "The learned potential PET-MAD-S 1.6 cooled 6 melts of about 99 atoms (starting temperature 4000 to 4500 K) at 89 to 99 K/ps, with its pressure corrected to DFT's, to 45% of their starting temperature, and then to 300 K in a few ps. VASP, in r²SCAN+rVV10 without spin, then relaxed each glass's atoms and volume at 0 K. Springs kept the hot anions from pairing. So fast a quench leaves more disorder than a real glass has, and the composition may really crystallise or unmix.", "cell": "Number 1 of 6. One cell's values scatter about the glass's.", "atoms_in_the_cell": {"Mg": 2, "N": 8, "O": 56, "Si": 33}, "structure": {"method": "A learned potential's quench, last relaxed in r²SCAN+rVV10 by our DFT code.", "cubic_cell_side_angstrom": 11.318, "positions_angstrom": {"Mg": [[3.76, 1.72, 3.4], [1.06, 2.5, 10.88]], "N": [[7.72, 7.68, 9.61], [0.35, 10.97, 7.99], [3.16, 2.74, 10.7], [7.34, 5.48, 3.27], [0.03, 1.47, 5.79], [9.17, 9.57, 0.8], [9.15, 0.51, 1.73], [11.05, 0.45, 10.95]], "O": [[4.25, 2.53, 8.01], [8.83, 6.84, 0.48], [2.18, 0.03, 9.94], [3.43, 3.84, 5.76], [6.79, 1.05, 6.26], [9.59, 10.75, 6.33], [4.27, 4.78, 0.69], [2.78, 6.32, 4.65], [4.15, 6.17, 9.61], [9.16, 7.42, 5.14], [0.68, 3.44, 1.14], [7.43, 10.04, 3.0], [2.16, 1.0, 4.01], [3.75, 6.0, 7.1], [5.56, 3.71, 9.81], [6.68, 11.25, 0.78], [3.02, 3.22, 2.26], [4.97, 2.02, 1.35], [0.29, 6.83, 4.38], [9.78, 5.04, 4.13], [1.62, 5.51, 2.45], [11.04, 1.51, 3.11], [11.31, 7.9, 0.7], [6.85, 3.26, 7.56], [5.07, 8.14, 7.89], [8.05, 4.82, 9.39], [8.75, 3.06, 2.79], [9.74, 7.54, 2.73], [4.18, 7.47, 0.46], [6.31, 6.02, 11.1], [8.99, 6.34, 7.51], [4.94, 9.29, 2.59], [4.47, 1.51, 5.48], [5.56, 10.56, 4.75], [10.54, 8.5, 7.18], [8.92, 1.04, 4.42], [9.04, 1.98, 6.88], [5.33, 1.19, 10.12], [1.85, 8.09, 2.66], [6.28, 5.8, 8.14], [7.9, 8.62, 7.17], [6.59, 8.28, 0.91], [0.29, 10.2, 1.83], [4.03, 9.65, 9.63], [2.31, 1.54, 6.84], [9.26, 10.0, 8.88], [1.1, 3.42, 3.95], [4.04, 11.05, 0.54], [6.4, 7.98, 4.38], [0.7, 1.87, 8.84], [6.57, 10.04, 8.99], [7.7, 3.48, 5.13], [2.19, 9.25, 0.26], [4.81, 10.77, 7.24], [5.28, 5.64, 5.05], [5.07, 6.7, 2.64]], "Si": [[6.67, 4.2, 8.8], [3.59, 2.43, 6.55], [5.08, 9.69, 8.43], [1.45, 3.91, 2.43], [7.89, 9.16, 8.73], [7.37, 7.24, 11.26], [8.32, 4.3, 3.8], [10.03, 6.64, 4.03], [1.12, 8.86, 1.41], [7.6, 2.48, 6.37], [6.14, 6.39, 3.85], [3.84, 3.23, 0.83], [10.31, 10.06, 7.61], [5.45, 0.25, 5.98], [1.66, 6.71, 3.53], [0.82, 1.2, 7.28], [9.43, 1.61, 2.96], [5.14, 7.97, 1.67], [9.75, 7.98, 1.19], [7.98, 10.6, 1.57], [5.33, 0.7, 0.36], [0.83, 1.81, 4.24], [4.74, 6.6, 8.18], [0.61, 0.29, 9.58], [10.4, 10.92, 0.92], [9.72, 0.95, 5.81], [3.09, 10.31, 10.78], [4.43, 2.49, 9.63], [7.92, 6.29, 8.69], [4.68, 6.05, 11.14], [3.78, 5.45, 5.57], [6.13, 9.43, 3.73], [9.19, 7.73, 6.67]]}}, "density": {"method": "The volume that VASP's r²SCAN+rVV10 gave after the learned potential's quench.", "known_error": "It was 4% from the measured density (root mean square) in 45 oxide glasses and dense films.", "caution": "Some of these results are doubtful; see the notes after them.", "g_per_cm3": 2.27, "notes_on_the_results": {"caution": ["In this cell, 8.1% of the volume lies over 2.2 Å from any atom, where another cell of this glass has 1%. Such holes can put the density, the conductivity and the dielectric constants far under a dense film's."]}}, "thermal_conductivity": {"method": "Calculated by the harmonic theory of Allen and Feldman, in r²SCAN+rVV10 without spin, by our plane-wave PAW DFT code. That relaxed the cell's atoms again at its volume, to 0.003 eV/Å, and found its force constants by perturbation theory, at 500 eV and Γ. They were interpolated to 4×4×4 wavevectors, with the long-ranged forces of the Born charges. A mode's diffusivity sums its couplings to the others by the heat flux, and we gave that sum's delta function a Gaussian's standard deviation of 1.6 meV, which is four spacings of the lower half of the modes. The modes have Bose–Einstein statistics, and the structure is frozen at every temperature. Anharmonicity, the long free paths of sound waves, any electrons' heat and a film's interfaces are left out.", "known_error": "It usually reads low, and it failed its check on films. For about 55 bulk oxide glasses at room temperature, it gave a median 0.8 of the measured value, and 0.65 to 1.1 for eight in ten. About a quarter of those were measured as diffusivities, which we multiplied by our own heat capacities. For 19 oxide and nitride films the median was 0.8 too, but that range was 0.5 to 1.6, and it predicted the changes between one laboratory's films no better than assuming none. In–Zn and In–Ga–Zn oxides read 0.45 to 0.75, and no oxide of Hf or Zr could be checked. Other temperatures are nearly unchecked, and the cold values can be much lower still, as Si₃N₄'s was at 100 K.", "at_300_k_w_per_m_k": 0.921, "along_x_y_and_z_at_300_k_w_per_m_k": [0.842, 1.0, 0.922], "by_temperature_w_per_m_k": {"100 K": 0.44, "150 K": 0.623, "200 K": 0.753, "250 K": 0.849, "300 K": 0.921, "400 K": 1.02, "500 K": 1.09, "600 K": 1.13}}, "dielectric_response": {"method": "Perturbation theory in r²SCAN+rVV10 by our DFT code, on a shifted 2×2×2 mesh, with the ions' part from the harmonic modes at Γ. One soft mode can dominate that part in a cell.", "known_error": "These weren't themselves checked against measurements. In 356 oxide cells both constants were a median 2% above those of a method in VASP, whose static constant erred by about 25% against measured oxides. That one was 1.6 to 1.8 times too high for five of nine films with much La or Zr, and only 0.4 to 0.6 of the four highest measured constants, those of Nb₂O₅, SrTa₂O₆, LaLuO₃ and a bismuth borate.", "electronic_dielectric_constant": 2.31, "static_dielectric_constant": 4.6, "mean_born_charges_e": {"Mg": 2.04, "N": -1.94, "O": -1.65, "Si": 3.15}}, "run_times": ["r²SCAN+rVV10 relaxation, perturbation theory with a field and Allen–Feldman sums in our DFT code (99 atoms): 498 s on 16 vCPUs (Intel Xeon)."]}